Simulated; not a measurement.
{"subject": "A step of wet etching: the Si–C bond of SiF₃–CH₂SiH₃, attacked in water by NH₂O⁻, with 3 further water molecules", "context": "The cluster is a free molecule that stands for one site of SiC or SiCO, with no lattice to hold it. The etchant is met in alkalis with hydroxylamine. Clusters and etchants are crossed systematically, so this needn't be a workable etch, and one step's rate isn't a film's etch rate.", "cluster_smiles": "F[Si:1](F)(F)[CH2:2][SiH3]", "etchant_smiles": "[O-:3]N", "numbered_atoms": "1 is the centre, 2 leaves it, and 3 or an atom like it attacks. Protons on N, O, S and halogens are free to move, so the names are of the starting forms.", "total_charge": -1, "method": {"search": "A learned potential (OrbMol-v2), with a correction for the solvent that we fitted to DFT, searched at random for the complexes, intermediates and saddles, with protons passing directly or by way of the other molecules. It kept only paths on which the named etchant breaks the named bond, though a water may bind the centre too, and which leave the cluster's other bonds whole. So an attack by another of the molecules, on another bond or on a capping group may be faster. Most of that search ran on a quicker network that we taught to copy the potential, which then refined the lowest. All structures are closed shells, so no path by way of radicals, or of the solid's own electrons and holes, was searched.", "structures_and_vibrations": "B3LYP-D4 in PySCF, in a C-PCM continuum of water with SMD's radii (but at least 2 Å for metals), then converged the lowest candidates, followed each saddle downhill to both its ends by relaxations in short steps, and gave the vibrations, by differences of its forces. Its basis is def2-SVP on H to F, and def2-TZVP on heavier atoms without the main groups' f functions, with diffuse functions on N, chalcogens and halogens. Every structure, vibration and energy here is from DFT or beyond. ", "energies": "Final energies are single points by PySCF, in the def2-TZVPD basis with density fitting, in SMD's continuum of water at 25 °C, with SMD18's radii for Br and I and at least 2 Å for each metal. Elements past Kr have def2's scalar-relativistic core potentials, and there is no other relativity, no spin–orbit coupling and no counterpoise correction. The second continuum is C-PCM, with 1.2 times the van der Waals radii (1.32 Å for H, and at least 2.4 Å for metals) and no surface tensions. The values in a vacuum are on the same structures. There most ions with two or more negative charges don't bind their last electrons, which only the basis holds in. CCSD(T) is a composite estimate of its basis limit in a vacuum, with ωB97M-V's solvation energy added: Hartree–Fock in quadruple zeta, MP2's correlation extrapolated from triple and quadruple zeta (both by PySCF), and Psi4's DLPNO-CCSD(T) less its local MP2 in triple zeta, with its normal cut-offs, but for a tight one on pairs and looser ones on triples. The bases are jun-cc-pV(n+d)Z for H, B to F and Al to Cl, cc-pwCVnZ for the d block, and aug-cc-pwCVnZ less its highest diffuse shell for the heavier p block, with core potentials from Cu on. The d block's outer cores and the heavier p block's d shells are correlated, and other cores are frozen. On 14 small reactions of ours, the local approximation was 0.014 eV (0.6% of their mean size) from canonical CCSD(T) on average, and at most 0.04 eV (3%), and bound every complex a little too weakly.", "charges_and_bond_orders": "Charges, Wiberg's bond orders (both in intrinsic atomic orbitals) and frontier levels are ωB97M-V's in SMD. Atoms are numbered by their lines in that point's own structure, and angles are in degrees.", "free_energies": "A free energy adds to each method's energy the zero-point and thermal terms of a rigid rotor and harmonic oscillator, with Grimme's free-rotor entropy for soft modes, at 1 mol/L. Each state is the lowest arrangement that was found for it, with no symmetry number or entropy of conformers, so values are for one bond. Changes of conformer and of hydrogen bonds, the moves of protons away from an intermediate's centre or within the reactants' and products' complexes, and a metal's uptake of water are all taken to be fast.", "barriers_and_rates": "The barrier is the largest rise in free energy along the path, from the separate reactants, their complex, or any intermediate that is reached before that rise's top. B3LYP-D4, with estimated thermal terms, judges which minima off the path are so reached. But where such a minimum seemed deep enough to raise the barrier, and its way in lay within about 30 kJ/mol of that top, ωB97M-V at 25 °C settles it for all methods. Every method's barrier is along the path that is lowest by ωB97M-V, which needn't be its own lowest. Rates are Eyring's, with no tunnelling or recrossing. The continuum is that of pure water at 25 °C at every temperature, which is a rough stand-in for a hot or concentrated bath, and its own entropy is counted in the energy. Bringing molecules together costs a gas's entropy here, so a barrier from the separate reactants probably grows too fast with temperature, by roughly 15 kJ/mol in 100 K, and these rates give no reliable activation energy."}, "known_errors": "These calculations missed their check against measurements, in every method. On 31 measured rates of molecules in water, ωB97M-V's barriers are 13 kJ/mol (17%) off on average, which is over a hundredfold in rate. It orders 49 of 53 clearly different pairs of molecules' rates rightly, but its differences are about as far off as the measured ones are large. Against 19 etch rates of Si, Ge and their compounds, each taken as one site's barrier, it's 27 kJ/mol (30%) off, and orders only 16 of 21 clear pairs rightly, so it doesn't predict selectivities. Its 22 activation energies are 30 kJ/mol (51%) too low on average. No molecule tested an oxidation, fluoride's attack on Si, or any bond of Si or Ge but Si–O, and nothing tested HfO₂, ZrO₂, a low-k film or any III–V compound but AlN. In our own tests, three new searches in place of the one, with an earlier and less thorough way of following them up, moved 102 barriers by 4 kJ/mol (6%) on average, 13 of them by over 10, and by at most 26. Converging and vibrating the structures again in a triple-zeta basis on every atom moved 21 smaller cases' barriers by 1.2 kJ/mol (1.4%) on average, and by at most 4. The forces leave out the grid's response. Adding it, on a finer grid, moved 34 structures' free energies by 0.3 kJ/mol on average (0.4% of a typical barrier), and by at most 3.", "separate_reactants": {"about": "The zero of every level is the cluster alone at 1 mol/L, and the etchant together with its waters at 1 mol/L, each in the continuum. The etchant's waters are arranged as in a further search, for forms with fewer hydrogen bonds, whose softer vibrations lower the free energy. ", "cluster": {"centre": "Si2", "centre's_charge": 2.04, "centre's_neighbours": [{"atoms": "Si2–C5", "group": "CH₂(Si), which leaves", "length_ang": 1.812, "bond_order": 0.83, "charge": -1.17}, {"atoms": "Si2–F1", "group": "F", "length_ang": 1.598, "bond_order": 0.65, "charge": -0.57, "hydrogen_bonds_accepted": 0, "angle_from_the_leaving_atom": 113}, {"atoms": "Si2–F3", "group": "F", "length_ang": 1.598, "bond_order": 0.65, "charge": -0.57, "hydrogen_bonds_accepted": 0, "angle_from_the_leaving_atom": 113}, {"atoms": "Si2–F4", "group": "F", "length_ang": 1.598, "bond_order": 0.66, "charge": -0.57, "hydrogen_bonds_accepted": 0, "angle_from_the_leaving_atom": 114}], "highest_filled_eV": -11.621, "lowest_empty_eV": 0.844}, "etchant_with_its_waters": {"molecules": "H₂NO⁻ + 3 H₂O", "highest_filled_eV": -8.154, "imaginary_modes_counted_as_real_per_cm": ["20i"]}}, "mechanism": "associative: the centre takes a new group, and the bond breaks afterwards", "lowest_path_found": [{"point": "the reactants' complex", "molecules": "Si₂CH₅F₃ + H₂NO⁻ + 3 H₂O", "free_energy_at_25_C_kJ_per_mol": {"ωB97M-V": 35.1, "PBE0-D3(BJ)": 33.3, "r²SCAN-D4": 31.9, "LC-ωPBE-D3(BJ)": 36.6, "CCSD(T)": 38.8, "ωB97M-V in C-PCM": 43.6}, "energy_without_thermal_terms_by_ωB97M-V_kJ_per_mol": -24.2, "centre": "Si2", "centre's_charge": 2.02, "centre's_neighbours": [{"atoms": "Si2–C5", "group": "CH₂(Si), which leaves", "length_ang": 1.808, "bond_order": 0.84, "charge": -1.17}, {"atoms": "Si2–F1", "group": "F", "length_ang": 1.597, "bond_order": 0.65, "charge": -0.57, "hydrogen_bonds_accepted": 0, "angle_from_the_leaving_atom": 115}, {"atoms": "Si2–F3", "group": "F", "length_ang": 1.603, "bond_order": 0.65, "charge": -0.58, "hydrogen_bonds_accepted": 0, "angle_from_the_leaving_atom": 112}, {"atoms": "Si2–F4", "group": "F", "length_ang": 1.601, "bond_order": 0.65, "charge": -0.56, "hydrogen_bonds_accepted": 0, "angle_from_the_leaving_atom": 115}], "imaginary_modes_counted_as_real_per_cm": ["16i"]}, {"point": "held point 1", "what": "No lower saddle was found for this part, in which Si2–O7 forms, H20 moves from O7 to O10 and H21 moves from O10 to O9. In its place this is the structure relaxed with Si2–O7 held apart, from which DFT falls to the bonded side when it's let go.", "force_left_on_that_bond_eV_per_ang": 0.07, "free_energy_at_25_C_kJ_per_mol": {"ωB97M-V": 48.2, "PBE0-D3(BJ)": 51.8, "r²SCAN-D4": 49.6, "LC-ωPBE-D3(BJ)": 51.8, "CCSD(T)": 52.9, "ωB97M-V in C-PCM": 51.2}, "energy_without_thermal_terms_by_ωB97M-V_kJ_per_mol": -7.6, "centre": "Si2", "centre's_charge": 2.03, "centre's_neighbours": [{"atoms": "Si2–C5", "group": "CH₂(Si), which leaves", "length_ang": 1.812, "bond_order": 0.83, "charge": -1.17}, {"atoms": "Si2–F1", "group": "F", "length_ang": 1.603, "bond_order": 0.65, "charge": -0.58, "hydrogen_bonds_accepted": 0, "angle_from_the_leaving_atom": 111}, {"atoms": "Si2–F3", "group": "F", "length_ang": 1.597, "bond_order": 0.65, "charge": -0.57, "hydrogen_bonds_accepted": 0, "angle_from_the_leaving_atom": 114}, {"atoms": "Si2–F4", "group": "F", "length_ang": 1.596, "bond_order": 0.66, "charge": -0.57, "hydrogen_bonds_accepted": 0, "angle_from_the_leaving_atom": 115}, {"atoms": "Si2–O7", "group": "OH(N)", "length_ang": 3.368, "bond_order": 0, "charge": -0.56, "hydrogen_bonds_accepted": 0, "angle_from_the_leaving_atom": 89}], "other_imaginary_modes_counted_as_real_per_cm": ["17i"]}, {"point": "intermediate 1", "what": "an adduct", "molecules": "Si₂CH₇NOF₃⁻ + 3 H₂O", "free_energy_at_25_C_kJ_per_mol": {"ωB97M-V": -43.7, "PBE0-D3(BJ)": -35.5, "r²SCAN-D4": -39.3, "LC-ωPBE-D3(BJ)": -40.2, "CCSD(T)": -37.6, "ωB97M-V in C-PCM": -46.3}, "energy_without_thermal_terms_by_ωB97M-V_kJ_per_mol": -122.6, "centre": "Si2", "centre's_charge": 1.89, "centre's_neighbours": [{"atoms": "Si2–C5", "group": "CH₂(Si), which leaves", "length_ang": 1.868, "bond_order": 0.74, "charge": -1.13}, {"atoms": "Si2–F1", "group": "F", "length_ang": 1.657, "bond_order": 0.58, "charge": -0.61, "hydrogen_bonds_accepted": 0, "angle_from_the_leaving_atom": 118}, {"atoms": "Si2–F3", "group": "F", "length_ang": 1.738, "bond_order": 0.46, "charge": -0.63, "hydrogen_bonds_accepted": 1, "angle_from_the_leaving_atom": 93}, {"atoms": "Si2–F4", "group": "F", "length_ang": 1.715, "bond_order": 0.49, "charge": -0.65, "hydrogen_bonds_accepted": 0, "angle_from_the_leaving_atom": 94}, {"atoms": "Si2–O7", "group": "O(N)", "length_ang": 1.696, "bond_order": 0.68, "charge": -0.65, "hydrogen_bonds_accepted": 0, "angle_from_the_leaving_atom": 123}]}, {"point": "saddle 1", "what": "Between the two ends of its descents, Si2–O11 forms.", "unstable_mode_per_cm": "123i", "that_mode_mostly_changes": ["Si2–O11"], "free_energy_at_25_C_kJ_per_mol": {"ωB97M-V": -5.5, "PBE0-D3(BJ)": 9.8, "r²SCAN-D4": 0.4, "LC-ωPBE-D3(BJ)": 2.6, "CCSD(T)": 6.0, "ωB97M-V in C-PCM": -5.3}, "energy_without_thermal_terms_by_ωB97M-V_kJ_per_mol": -90.6, "centre": "Si2", "centre's_charge": 1.86, "centre's_neighbours": [{"atoms": "Si2–C5", "group": "CH₂(Si), which leaves", "length_ang": 1.877, "bond_order": 0.73, "charge": -1.12}, {"atoms": "Si2–F1", "group": "F", "length_ang": 1.69, "bond_order": 0.53, "charge": -0.64, "hydrogen_bonds_accepted": 0, "angle_from_the_leaving_atom": 99}, {"atoms": "Si2–F3", "group": "F", "length_ang": 1.713, "bond_order": 0.5, "charge": -0.61, "hydrogen_bonds_accepted": 1, "angle_from_the_leaving_atom": 103}, {"atoms": "Si2–F4", "group": "F", "length_ang": 1.692, "bond_order": 0.53, "charge": -0.63, "hydrogen_bonds_accepted": 0, "angle_from_the_leaving_atom": 102}, {"atoms": "Si2–O7", "group": "O(N)", "length_ang": 1.78, "bond_order": 0.56, "charge": -0.63, "hydrogen_bonds_accepted": 1, "angle_from_the_leaving_atom": 96}, {"atoms": "Si2–O11", "group": "OH₂", "length_ang": 2.507, "bond_order": 0.15, "charge": -0.78, "hydrogen_bonds_accepted": 0, "angle_from_the_leaving_atom": 180}]}, {"point": "intermediate 2", "what": "an adduct", "molecules": "Si₂CH₉NO₂F₃⁻ + 2 H₂O", "free_energy_at_25_C_kJ_per_mol": {"ωB97M-V": -13.4, "PBE0-D3(BJ)": 0.6, "r²SCAN-D4": -10.2, "LC-ωPBE-D3(BJ)": -8.0, "CCSD(T)": -1.1, "ωB97M-V in C-PCM": -14.0}, "energy_without_thermal_terms_by_ωB97M-V_kJ_per_mol": -102.1, "centre": "Si2", "centre's_charge": 1.84, "centre's_neighbours": [{"atoms": "Si2–C5", "group": "CH₂(Si), which leaves", "length_ang": 1.904, "bond_order": 0.7, "charge": -1.1}, {"atoms": "Si2–F1", "group": "F", "length_ang": 1.703, "bond_order": 0.51, "charge": -0.65, "hydrogen_bonds_accepted": 0, "angle_from_the_leaving_atom": 96}, {"atoms": "Si2–F3", "group": "F", "length_ang": 1.74, "bond_order": 0.46, "charge": -0.62, "hydrogen_bonds_accepted": 1, "angle_from_the_leaving_atom": 98}, {"atoms": "Si2–F4", "group": "F", "length_ang": 1.72, "bond_order": 0.49, "charge": -0.66, "hydrogen_bonds_accepted": 0, "angle_from_the_leaving_atom": 96}, {"atoms": "Si2–O7", "group": "O(N)", "length_ang": 1.815, "bond_order": 0.52, "charge": -0.63, "hydrogen_bonds_accepted": 1, "angle_from_the_leaving_atom": 93}, {"atoms": "Si2–O11", "group": "OH₂", "length_ang": 2.0, "bond_order": 0.35, "charge": -0.71, "hydrogen_bonds_accepted": 0, "angle_from_the_leaving_atom": 178}]}, {"point": "saddle 2", "what": "Between the two ends of its descents, H19 moves from O11 to O9, H21 moves from O9 to O7 and H23 moves from O10 to O11.", "unstable_mode_per_cm": "893i", "that_mode_mostly_changes": ["O9–H19", "O11–H19"], "free_energy_at_25_C_kJ_per_mol": {"ωB97M-V": 26.3, "PBE0-D3(BJ)": 31.8, "r²SCAN-D4": 16.7, "LC-ωPBE-D3(BJ)": 26.0, "CCSD(T)": 49.2, "ωB97M-V in C-PCM": 23.8}, "energy_without_thermal_terms_by_ωB97M-V_kJ_per_mol": -48.8, "centre": "Si2", "centre's_charge": 1.83, "centre's_neighbours": [{"atoms": "Si2–C5", "group": "CH₂(Si), which leaves", "length_ang": 1.933, "bond_order": 0.66, "charge": -1.11}, {"atoms": "Si2–F1", "group": "F", "length_ang": 1.745, "bond_order": 0.48, "charge": -0.66, "hydrogen_bonds_accepted": 0, "angle_from_the_leaving_atom": 178}, {"atoms": "Si2–F3", "group": "F", "length_ang": 1.728, "bond_order": 0.48, "charge": -0.66, "hydrogen_bonds_accepted": 0, "angle_from_the_leaving_atom": 93}, {"atoms": "Si2–F4", "group": "F", "length_ang": 1.733, "bond_order": 0.48, "charge": -0.67, "hydrogen_bonds_accepted": 0, "angle_from_the_leaving_atom": 93}, {"atoms": "Si2–O7", "group": "O(N)", "length_ang": 1.87, "bond_order": 0.44, "charge": -0.57, "hydrogen_bonds_accepted": 1, "angle_from_the_leaving_atom": 92}, {"atoms": "Si2–O10", "group": "OH", "length_ang": 1.818, "bond_order": 0.49, "charge": -0.85, "hydrogen_bonds_accepted": 1, "angle_from_the_leaving_atom": 92}], "other_changing_bonds": [{"atoms": "O7–H21", "length_ang": 1.371, "bond_order": 0.28}, {"atoms": "O9–H19", "length_ang": 1.23, "bond_order": 0.41}, {"atoms": "O9–H21", "length_ang": 1.086, "bond_order": 0.57}, {"atoms": "O10–H23", "length_ang": 1.38, "bond_order": 0.28}, {"atoms": "O11–H19", "length_ang": 1.19, "bond_order": 0.44}, {"atoms": "O11–H23", "length_ang": 1.086, "bond_order": 0.56}]}, {"point": "intermediate 3", "what": "an adduct", "molecules": "Si₂CH₉NO₂F₃⁻ + 2 H₂O", "free_energy_at_25_C_kJ_per_mol": {"ωB97M-V": -15.0, "PBE0-D3(BJ)": 2.3, "r²SCAN-D4": -7.1, "LC-ωPBE-D3(BJ)": -6.1, "CCSD(T)": -1.4, "ωB97M-V in C-PCM": -22.7}, "energy_without_thermal_terms_by_ωB97M-V_kJ_per_mol": -98.7, "centre": "Si2", "centre's_charge": 1.85, "centre's_neighbours": [{"atoms": "Si2–C5", "group": "CH₂(Si), which leaves", "length_ang": 1.916, "bond_order": 0.69, "charge": -1.11}, {"atoms": "Si2–F1", "group": "F", "length_ang": 1.724, "bond_order": 0.5, "charge": -0.64, "hydrogen_bonds_accepted": 0, "angle_from_the_leaving_atom": 169}, {"atoms": "Si2–F3", "group": "F", "length_ang": 1.722, "bond_order": 0.49, "charge": -0.64, "hydrogen_bonds_accepted": 0, "angle_from_the_leaving_atom": 94}, {"atoms": "Si2–F4", "group": "F", "length_ang": 1.692, "bond_order": 0.52, "charge": -0.65, "hydrogen_bonds_accepted": 0, "angle_from_the_leaving_atom": 98}, {"atoms": "Si2–O7", "group": "OH(N)", "length_ang": 2.143, "bond_order": 0.26, "charge": -0.47, "hydrogen_bonds_accepted": 0, "angle_from_the_leaving_atom": 86}, {"atoms": "Si2–O10", "group": "OH", "length_ang": 1.757, "bond_order": 0.58, "charge": -0.89, "hydrogen_bonds_accepted": 1, "angle_from_the_leaving_atom": 91}]}, {"point": "saddle 3", "what": "Between the two ends of its descents, H19 moves from O7 to O9.", "unstable_mode_per_cm": "156i", "that_mode_mostly_changes": ["O7–H19"], "free_energy_at_25_C_kJ_per_mol": {"ωB97M-V": 66.4, "PBE0-D3(BJ)": 82.1, "r²SCAN-D4": 67.8, "LC-ωPBE-D3(BJ)": 74.8, "CCSD(T)": 85.1, "ωB97M-V in C-PCM": 73.3}, "energy_without_thermal_terms_by_ωB97M-V_kJ_per_mol": -18.1, "centre": "Si2", "centre's_charge": 1.8, "centre's_neighbours": [{"atoms": "Si2–C5", "group": "CH₂(Si), which leaves", "length_ang": 1.933, "bond_order": 0.66, "charge": -1.11}, {"atoms": "Si2–F1", "group": "F", "length_ang": 1.732, "bond_order": 0.48, "charge": -0.67, "hydrogen_bonds_accepted": 0, "angle_from_the_leaving_atom": 93}, {"atoms": "Si2–F3", "group": "F", "length_ang": 1.872, "bond_order": 0.37, "charge": -0.58, "hydrogen_bonds_accepted": 1, "angle_from_the_leaving_atom": 177}, {"atoms": "Si2–F4", "group": "F", "length_ang": 1.781, "bond_order": 0.43, "charge": -0.61, "hydrogen_bonds_accepted": 1, "angle_from_the_leaving_atom": 95}, {"atoms": "Si2–O7", "group": "O(N)", "length_ang": 1.799, "bond_order": 0.53, "charge": -0.69, "hydrogen_bonds_accepted": 0, "angle_from_the_leaving_atom": 96}, {"atoms": "Si2–O10", "group": "OH", "length_ang": 1.757, "bond_order": 0.58, "charge": -0.95, "hydrogen_bonds_accepted": 0, "angle_from_the_leaving_atom": 97}], "other_changing_bonds": [{"atoms": "O7–H19", "length_ang": 2.377, "bond_order": 0}]}, {"point": "intermediate 4", "what": "an adduct", "molecules": "Si₂CH₉NO₂F₃⁻ + 2 H₂O", "free_energy_at_25_C_kJ_per_mol": {"ωB97M-V": -24.3, "PBE0-D3(BJ)": -10.0, "r²SCAN-D4": -19.7, "LC-ωPBE-D3(BJ)": -18.3, "CCSD(T)": -10.2, "ωB97M-V in C-PCM": -28.7}, "energy_without_thermal_terms_by_ωB97M-V_kJ_per_mol": -116.1, "centre": "Si2", "centre's_charge": 1.82, "centre's_neighbours": [{"atoms": "Si2–C5", "group": "CH₂(Si), which leaves", "length_ang": 1.93, "bond_order": 0.68, "charge": -1.09}, {"atoms": "Si2–F1", "group": "F", "length_ang": 1.73, "bond_order": 0.48, "charge": -0.65, "hydrogen_bonds_accepted": 0, "angle_from_the_leaving_atom": 95}, {"atoms": "Si2–F3", "group": "F", "length_ang": 1.741, "bond_order": 0.47, "charge": -0.67, "hydrogen_bonds_accepted": 0, "angle_from_the_leaving_atom": 93}, {"atoms": "Si2–F4", "group": "F", "length_ang": 1.757, "bond_order": 0.44, "charge": -0.64, "hydrogen_bonds_accepted": 1, "angle_from_the_leaving_atom": 93}, {"atoms": "Si2–O7", "group": "O(N)", "length_ang": 1.898, "bond_order": 0.44, "charge": -0.65, "hydrogen_bonds_accepted": 0, "angle_from_the_leaving_atom": 85}, {"atoms": "Si2–O11", "group": "OH", "length_ang": 1.785, "bond_order": 0.55, "charge": -0.87, "hydrogen_bonds_accepted": 1, "angle_from_the_leaving_atom": 174}]}, {"point": "saddle 4", "what": "Between the two ends of its descents, Si2–C5 breaks and H17 moves from N8 to C5.", "unstable_mode_per_cm": "817i", "that_mode_mostly_changes": ["C5–H17", "N8–H17"], "free_energy_at_25_C_kJ_per_mol": {"ωB97M-V": 51.1, "PBE0-D3(BJ)": 51.8, "r²SCAN-D4": 41.3, "LC-ωPBE-D3(BJ)": 55.5, "CCSD(T)": 65.8, "ωB97M-V in C-PCM": 44.8}, "energy_without_thermal_terms_by_ωB97M-V_kJ_per_mol": -24.7, "centre": "Si2", "centre's_charge": 1.92, "centre's_neighbours": [{"atoms": "Si2–C5", "group": "CH₂(Si), which leaves", "length_ang": 2.511, "bond_order": 0.25, "charge": -1.11}, {"atoms": "Si2–F1", "group": "F", "length_ang": 1.671, "bond_order": 0.54, "charge": -0.64, "hydrogen_bonds_accepted": 0, "angle_from_the_leaving_atom": 176}, {"atoms": "Si2–F3", "group": "F", "length_ang": 1.698, "bond_order": 0.52, "charge": -0.64, "hydrogen_bonds_accepted": 0, "angle_from_the_leaving_atom": 86}, {"atoms": "Si2–F4", "group": "F", "length_ang": 1.696, "bond_order": 0.52, "charge": -0.64, "hydrogen_bonds_accepted": 0, "angle_from_the_leaving_atom": 82}, {"atoms": "Si2–O7", "group": "O(N)", "length_ang": 1.785, "bond_order": 0.55, "charge": -0.65, "hydrogen_bonds_accepted": 0, "angle_from_the_leaving_atom": 89}, {"atoms": "Si2–O10", "group": "OH", "length_ang": 1.729, "bond_order": 0.6, "charge": -0.89, "hydrogen_bonds_accepted": 1, "angle_from_the_leaving_atom": 87}], "other_changing_bonds": [{"atoms": "C5–H17", "length_ang": 1.476, "bond_order": 0.35}, {"atoms": "N8–H17", "length_ang": 1.22, "bond_order": 0.5}]}, {"point": "the products' complex", "molecules": "SiH₃NO₂F₃⁻ + SiCH₆ + 2 H₂O", "free_energy_at_25_C_kJ_per_mol": {"ωB97M-V": -134.0, "PBE0-D3(BJ)": -117.9, "r²SCAN-D4": -129.4, "LC-ωPBE-D3(BJ)": -126.9, "CCSD(T)": -129.3, "ωB97M-V in C-PCM": -134.7}, "energy_without_thermal_terms_by_ωB97M-V_kJ_per_mol": -211.4, "centre": "Si2", "centre's_charge": 1.98, "centre's_neighbours": [{"atoms": "Si2–C5", "group": "CH₃(Si), which leaves", "length_ang": 4.121, "bond_order": 0, "charge": -0.88}, {"atoms": "Si2–F1", "group": "F", "length_ang": 1.687, "bond_order": 0.5, "charge": -0.65, "hydrogen_bonds_accepted": 0}, {"atoms": "Si2–F3", "group": "F", "length_ang": 1.703, "bond_order": 0.51, "charge": -0.65, "hydrogen_bonds_accepted": 0}, {"atoms": "Si2–F4", "group": "F", "length_ang": 1.643, "bond_order": 0.59, "charge": -0.61, "hydrogen_bonds_accepted": 0}, {"atoms": "Si2–O7", "group": "O(N)", "length_ang": 1.702, "bond_order": 0.64, "charge": -0.62, "hydrogen_bonds_accepted": 1}, {"atoms": "Si2–O11", "group": "OH", "length_ang": 1.666, "bond_order": 0.71, "charge": -0.92, "hydrogen_bonds_accepted": 0}]}], "barrier": {"at_25_C_kJ_per_mol": {"ωB97M-V": 127.6, "PBE0-D3(BJ)": 136.1, "r²SCAN-D4": 123.1, "LC-ωPBE-D3(BJ)": 133.3, "CCSD(T)": 139.2, "ωB97M-V in C-PCM": 140.4}, "range_over_the_methods_kJ_per_mol": 17.3, "that_range_as_percent_of_ωB97M-V's_barrier": 14, "by_ωB97M-V_it_runs": "from intermediate 5, a side well that is reached more easily than that top, to saddle 3", "its_parts_by_ωB97M-V_kJ_per_mol": {"energy_in_a_vacuum": 179.3, "the_continuum": -57.6, "zero_point_energy": -4.9, "thermal_enthalpy": -5.5, "minus_T_times_entropy": 16.3}, "the_same_rise_by_the_structures'_B3LYP-D4_kJ_per_mol": 138.3}, "rates": [{"celsius": 25, "barrier_by_ωB97M-V_kJ_per_mol": 127.6, "log10_of_the_rate_per_second_with_1_mol_per_L_of_etchant": {"ωB97M-V": -9.6, "PBE0-D3(BJ)": -11.0, "r²SCAN-D4": -8.8, "LC-ωPBE-D3(BJ)": -10.6, "CCSD(T)": -11.6, "ωB97M-V in C-PCM": -11.8}, "log10_of_the_dilute_rate_constant_from_the_separate_reactants_by_ωB97M-V_L_per_mol_s": 1.2}, {"celsius": 80, "barrier_by_ωB97M-V_kJ_per_mol": 129.9, "log10_of_the_rate_per_second_with_1_mol_per_L_of_etchant": {"ωB97M-V": -6.3, "PBE0-D3(BJ)": -7.6, "r²SCAN-D4": -5.7, "LC-ωPBE-D3(BJ)": -7.2, "CCSD(T)": -8.1, "ωB97M-V in C-PCM": -8.2}}], "other_minima": [{"point": "intermediate 5", "what": "an adduct", "molecules": "Si₂CH₆OF₃⁻ + H₃NO + 2 H₂O", "free_energy_at_25_C_kJ_per_mol": {"ωB97M-V": -61.2, "PBE0-D3(BJ)": -54.0, "r²SCAN-D4": -55.3, "LC-ωPBE-D3(BJ)": -58.4, "CCSD(T)": -54.1, "ωB97M-V in C-PCM": -67.1}, "energy_without_thermal_terms_by_ωB97M-V_kJ_per_mol": -139.7, "centre": "Si2", "centre's_charge": 1.9, "centre's_neighbours": [{"atoms": "Si2–C5", "group": "CH₂(Si), which leaves", "length_ang": 1.87, "bond_order": 0.74, "charge": -1.13}, {"atoms": "Si2–F1", "group": "F", "length_ang": 1.77, "bond_order": 0.44, "charge": -0.63, "hydrogen_bonds_accepted": 1, "angle_from_the_leaving_atom": 91}, {"atoms": "Si2–F3", "group": "F", "length_ang": 1.65, "bond_order": 0.59, "charge": -0.6, "hydrogen_bonds_accepted": 0, "angle_from_the_leaving_atom": 120}, {"atoms": "Si2–F4", "group": "F", "length_ang": 1.737, "bond_order": 0.47, "charge": -0.63, "hydrogen_bonds_accepted": 1, "angle_from_the_leaving_atom": 93}, {"atoms": "Si2–O10", "group": "OH", "length_ang": 1.667, "bond_order": 0.72, "charge": -0.9, "hydrogen_bonds_accepted": 1, "angle_from_the_leaving_atom": 122}]}], "net_reaction": {"about": "That bond's reaction with the neutral reagent, between separate molecules in the continuum with no explicit water, each at 1 mol/L but for water, which is pure. Against eight measured equilibria, ωB97M-V's net reactions are 28 kJ/mol (109%) too favourable for the four in which HF replaces a borate's OH, and 6 (47%) off on average for the rest.", "smiles": "F[Si](F)(F)C[SiH3] + NO >> C[SiH3] + NO[Si](F)(F)F", "free_energy_at_25_C_kJ_per_mol": {"ωB97M-V": -63.6, "PBE0-D3(BJ)": -56.2, "r²SCAN-D4": -69.3, "LC-ωPBE-D3(BJ)": -54.2, "CCSD(T)": -67.3, "ωB97M-V in C-PCM": -68.4}, "energy_without_thermal_terms_by_ωB97M-V_kJ_per_mol": -62.0}, "other_saddles_or_held_points": {"about": "These are the structures' own B3LYP-D4 energies, with no thermal terms, above the reactants' complex. None is on the paths above.", "list": [{"between": ["intermediate 5", "an adduct"], "is_a_saddle": true, "energy_kJ_per_mol": -26.6, "changing_bonds_ang": ["O–H 1.31", "O–H 1.05", "O–H 1.47", "O–H 1.14"]}, {"between": ["an adduct", "an adduct"], "is_a_saddle": true, "energy_kJ_per_mol": -20.3, "changing_bonds_ang": ["Si–O 2.99", "O–H 1.55"]}, {"between": ["the reactants' complex", "intermediate 5"], "is_a_saddle": true, "energy_kJ_per_mol": 4.7, "changing_bonds_ang": ["Si–O 3.04"]}]}, "starts_in_the_search": 8044, "series": ["Si–CH₂SiH₃, with OH or F on the centre, in which what changes is the number of F groups on the centre", "SiF₃ bound to a bridging C, in which what changes is the group that leaves", "SiF–CH₂SiH₃, with F or CH₂SiH₃ on the centre, in which what changes is the number of CH₂SiH₃ groups on the centre", "SiF₃ bound to SiH₃ through a bridge, in which what changes is the bridge", "SiF₃–CH₂SiH₃ with each etchant"], "structures_ang": {"the separate cluster": ["F 0.192 -0.428 2.384", "Si 0.651 -1.024 0.973", "F -0.305 -2.278 0.713", "F 2.100 -1.648 1.229", "C 0.609 0.200 -0.362", "Si -1.062 0.958 -0.806", "H 1.299 1.018 -0.084", "H 1.024 -0.279 -1.268", "H -1.998 -0.102 -1.254", "H -1.639 1.645 0.375", "H -0.871 1.939 -1.900"], "the reactants' complex": ["F -1.072 -2.830 -1.124", "Si 0.375 -2.177 -0.950", "F 1.373 -3.430 -0.902", "F 0.711 -1.469 -2.346", "C 0.556 -1.120 0.505", "Si 0.099 -1.860 2.177", "O -0.886 1.885 0.065", "N 0.405 2.279 -0.400", "O 0.867 1.541 -2.980", "O -0.978 2.013 2.626", "O -1.924 0.235 -1.620", "H -0.059 -0.213 0.356", "H 1.612 -0.797 0.547", "H 0.371 -0.857 3.235", "H -1.340 -2.217 2.201", "H 0.901 -3.079 2.446", "H 0.493 3.291 -0.253", "H 1.106 1.862 0.224", "H 0.892 0.573 -2.952", "H 0.699 1.815 -2.017", "H -0.928 1.942 1.601", "H -0.349 1.357 2.960", "H -1.426 0.363 -2.439", "H -1.500 0.894 -0.960"], "held point 1": ["F 0.819 -4.708 1.364", "Si 0.532 -3.156 1.082", "F -0.062 -2.616 2.462", "F 1.985 -2.519 0.911", "C -0.564 -2.934 -0.344", "Si -1.174 -1.229 -0.874", "O 0.705 0.194 1.379", "N 1.843 0.706 0.677", "O -1.039 2.953 -1.115", "O -0.969 2.286 1.320", "O 1.342 3.896 -1.522", "H -0.055 -3.392 -1.211", "H -1.458 -3.553 -0.146", "H -1.929 -0.569 0.213", "H -2.097 -1.442 -2.019", "H -0.055 -0.379 -1.339", "H 1.228 4.683 -2.074", "H 1.894 0.170 -0.196", "H -1.161 2.169 -1.670", "H 0.063 0.954 1.386", "H -1.032 2.541 0.302", "H -1.864 2.017 1.576", "H 2.651 0.403 1.226", "H 0.396 3.527 -1.388"], "intermediate 1": ["F 0.283 -2.321 -2.085", "Si 0.131 -1.239 -0.839", "F 1.822 -0.893 -1.047", "F -1.481 -1.789 -0.632", "C -0.386 0.507 -1.251", "Si -0.714 0.805 -3.066", "O 0.568 -1.735 0.724", "N -0.417 -1.993 1.730", "O 0.702 2.108 1.981", "O 2.915 0.889 0.787", "O -1.458 0.464 2.279", "H 0.393 1.220 -0.936", "H -1.313 0.758 -0.709", "H 0.500 0.545 -3.886", "H -1.129 2.213 -3.315", "H -1.799 -0.077 -3.572", "H -1.041 -2.721 1.370", "H 0.121 -2.423 2.488", "H -0.082 1.511 2.102", "H 0.905 2.437 2.870", "H 2.544 0.251 0.146", "H 2.128 1.298 1.212", "H -1.135 -0.475 2.104", "H -2.059 0.662 1.544"], "saddle 1": ["F -1.385 1.048 -2.263", "Si -0.370 0.904 -0.920", "F -0.271 -0.768 -1.281", "F 0.029 2.537 -1.113", "C -1.659 0.980 0.443", "Si -2.715 -0.535 0.693", "O 1.039 0.706 0.150", "N 2.287 0.246 -0.368", "O 0.830 -2.719 0.406", "O 0.812 -0.719 2.432", "O 1.350 0.814 -2.741", "H -1.183 1.225 1.408", "H -2.342 1.816 0.213", "H -1.936 -1.701 1.179", "H -3.784 -0.282 1.702", "H -3.402 -0.941 -0.564", "H 1.992 0.576 -2.006", "H 3.003 0.773 0.140", "H 0.417 -2.121 -0.247", "H 0.868 -2.162 1.213", "H 0.849 -0.106 1.652", "H 1.651 -0.584 2.896", "H 1.537 1.741 -2.951", "H 2.383 -0.732 -0.074"], "intermediate 2": ["F -1.389 1.067 -2.325", "Si -0.300 0.893 -1.027", "F -0.346 -0.829 -1.271", "F 0.022 2.581 -1.088", "C -1.603 0.995 0.358", "Si -2.665 -0.502 0.646", "O 1.058 0.660 0.154", "N 2.325 0.238 -0.343", "O 0.874 -2.700 0.356", "O 0.811 -0.739 2.425", "O 1.108 0.786 -2.443", "H -1.124 1.259 1.317", "H -2.283 1.831 0.119", "H -1.908 -1.671 1.165", "H -3.734 -0.226 1.654", "H -3.373 -0.940 -0.589", "H 1.910 0.532 -1.845", "H 3.031 0.809 0.131", "H 0.431 -2.093 -0.271", "H 0.906 -2.172 1.180", "H 0.848 -0.136 1.634", "H 1.641 -0.582 2.898", "H 1.296 1.669 -2.799", "H 2.464 -0.731 -0.037"], "saddle 2": ["F 0.158 -1.474 -2.435", "Si 0.900 -0.530 -1.169", "F 1.732 -1.957 -0.660", "F 2.184 -0.171 -2.275", "C 1.672 0.534 0.248", "Si 1.131 0.156 1.982", "O -0.545 -1.035 -0.095", "N -0.959 -2.397 -0.023", "O -2.452 0.369 0.553", "O -0.061 0.884 -1.789", "O -1.438 2.347 -0.369", "H 2.766 0.381 0.219", "H 1.517 1.612 0.071", "H 2.035 0.806 2.988", "H -0.227 0.662 2.317", "H 1.167 -1.294 2.319", "H -1.010 -2.719 -0.995", "H -0.161 -2.903 0.373", "H -2.000 1.446 0.169", "H -2.493 0.382 1.522", "H -1.621 -0.276 0.285", "H -0.632 0.616 -2.524", "H -0.777 1.760 -0.999", "H -0.883 2.799 0.287"], "intermediate 3": ["F 0.002 -1.475 -2.287", "Si 0.750 -0.459 -1.112", "F 1.489 -1.893 -0.509", "F 2.061 -0.120 -2.126", "C 1.297 0.599 0.389", "Si 2.549 -0.156 1.533", "O -0.861 -1.137 0.129", "N -1.507 -2.391 -0.106", "O -2.843 0.541 0.660", "O -0.286 0.839 -1.686", "O -1.542 2.713 -0.311", "H 1.713 1.546 0.001", "H 0.423 0.885 0.999", "H 2.998 0.821 2.574", "H 2.018 -1.324 2.288", "H 3.790 -0.591 0.834", "H -1.303 -2.604 -1.088", "H -0.963 -3.063 0.442", "H -2.447 1.418 0.416", "H -3.004 0.586 1.615", "H -1.598 -0.484 0.309", "H -0.812 0.590 -2.458", "H -0.998 2.052 -0.832", "H -0.926 3.107 0.324"], "saddle 3": ["F -2.276 -1.104 -0.275", "Si -0.987 -0.027 0.147", "F -0.940 -0.995 1.749", "F 0.118 -1.300 -0.430", "C -1.060 0.898 -1.549", "Si -0.052 0.173 -2.925", "O 0.520 0.764 0.730", "N 0.518 2.156 1.039", "O 1.239 -1.040 2.807", "O -2.063 1.048 1.026", "O 2.239 -2.208 0.815", "H -0.725 1.945 -1.425", "H -2.106 0.959 -1.899", "H -0.470 -1.207 -3.298", "H 1.406 0.140 -2.625", "H -0.173 0.972 -4.187", "H -0.394 2.348 1.468", "H 0.484 2.657 0.143", "H 1.542 -0.118 2.686", "H 0.261 -1.015 2.409", "H 2.213 -3.177 0.848", "H -2.525 1.646 0.425", "H 1.473 -1.933 0.245", "H 1.757 -1.582 2.076"], "intermediate 4": ["F -1.590 0.062 -1.631", "Si -0.663 -0.344 -0.227", "F -1.264 -1.976 -0.293", "F 0.059 1.258 -0.258", "C -2.020 0.196 1.035", "Si -3.633 0.753 0.307", "O 0.380 -0.754 1.305", "N 1.730 -1.049 1.123", "O 2.626 1.630 0.519", "O 2.954 0.390 -1.973", "O 0.701 -0.872 -1.250", "H -2.243 -0.639 1.722", "H -1.645 1.019 1.666", "H -3.508 1.980 -0.528", "H -4.300 -0.291 -0.521", "H -4.627 1.103 1.372", "H 1.850 -1.424 0.162", "H 2.300 -0.179 1.181", "H 1.661 1.672 0.343", "H 2.967 1.276 -0.333", "H 2.111 -0.100 -1.759", "H 3.630 -0.298 -2.064", "H 0.481 -1.683 -1.725", "H 2.042 -1.730 1.827"], "saddle 4": ["F 3.247 -0.490 1.353", "Si 2.076 0.194 0.377", "F 3.114 0.374 -0.954", "F 2.446 1.786 0.832", "C 0.349 1.380 -1.008", "Si -1.160 0.712 -1.845", "O 0.896 0.077 1.711", "N -0.214 0.912 1.575", "O -2.335 -1.039 1.869", "O 1.464 -1.280 -0.289", "O -0.842 -2.537 0.150", "H 1.193 1.180 -1.684", "H 0.286 2.482 -0.932", "H -1.595 1.482 -3.052", "H -2.344 0.702 -0.935", "H -0.968 -0.692 -2.306", "H -0.060 1.192 0.398", "H -1.068 0.359 1.772", "H 0.011 -2.046 -0.020", "H -3.124 -0.748 1.389", "H -1.839 -1.606 1.222", "H 1.881 -1.520 -1.128", "H -1.275 -2.583 -0.716", "H -0.139 1.708 2.219"], "the products' complex": ["F -0.768 2.381 -1.069", "Si 0.573 2.197 -0.062", "F 1.953 1.990 0.913", "F 1.256 3.540 -0.717", "C -1.773 -1.099 0.727", "Si -0.782 -1.045 2.309", "O 0.836 0.717 -0.859", "N 1.934 -0.163 -0.627", "O -0.858 -0.366 -2.750", "O 0.980 -2.440 -1.945", "O -0.411 2.372 1.271", "H -1.287 -1.756 -0.010", "H -2.786 -1.486 0.924", "H 0.616 -0.599 2.075", "H -1.394 -0.123 3.302", "H -0.718 -2.396 2.932", "H 2.769 0.306 -0.991", "H 2.067 -0.223 0.386", "H -1.734 -0.447 -2.346", "H -0.314 0.099 -2.069", "H 0.228 -1.973 -2.358", "H 1.419 -1.703 -1.441", "H 0.060 2.310 2.114", "H -1.864 -0.094 0.289"], "intermediate 5": ["F 0.213 -0.300 2.309", "Si -0.817 0.643 1.221", "F -1.835 0.851 2.503", "F -1.951 1.530 0.250", "C 0.564 1.868 0.919", "Si 1.779 1.313 -0.389", "O 1.324 -2.671 1.883", "N 0.496 -2.919 0.747", "O -2.031 1.842 -2.486", "O -1.042 -0.689 0.243", "O -1.095 -0.815 -2.480", "H 1.142 2.013 1.847", "H 0.165 2.847 0.609", "H 2.348 -0.024 -0.071", "H 1.138 1.226 -1.727", "H 2.917 2.267 -0.502", "H 1.133 -3.114 -0.032", "H -0.512 -1.511 0.459", "H -1.068 -0.760 -1.490", "H -2.027 1.864 -1.509", "H -1.709 0.932 -2.669", "H 1.034 -1.778 2.174", "H -0.165 -0.819 -2.749", "H 0.001 -3.796 0.941"]}, "run_times": ["search by a learned potential (OrbMol-v2) plus a model of solvation (24 atoms): 644 s on 32 vCPUs (AMD EPYC).", "convergence of saddles, with the descents to their ends, by B3LYP-D4 in C-PCM water, in PySCF, 14 runs (24 atoms): 60 to 781 s each on 8 vCPUs (AMD EPYC, Intel Xeon).", "relaxation of the lowest candidates by B3LYP-D4 in C-PCM water, in PySCF, 8 runs (24 atoms): 46 to 610 s each on 8 vCPUs (AMD EPYC, Intel Xeon).", "vibrations by B3LYP-D4 in C-PCM water, in PySCF, 12 runs (24 atoms): 508 to 855 s each on 16 vCPUs (AMD EPYC, Intel Xeon).", "search by a learned potential (OrbMol-v2) plus a model of solvation, 2 runs (11 to 13 atoms): 21 to 217 s each on 16 vCPUs (AMD EPYC).", "relaxation of the lowest candidates by B3LYP-D4 in C-PCM water, in PySCF, 5 runs (5 to 13 atoms): 22 to 147 s each on 4 vCPUs (AMD EPYC, Intel Xeon).", "vibrations by B3LYP-D4 in C-PCM water, in PySCF, 5 runs (5 to 13 atoms): 15 to 190 s each on 4 vCPUs (AMD EPYC, Intel Xeon).", "search by a learned potential (OrbMol-v2) plus a model of solvation, 3 runs (5 to 8 atoms): 21 to 191 s each on 4 vCPUs (AMD EPYC, Intel Xeon).", "def2-TZVPD single points in PySCF, in four functionals in SMD water, and in ωB97M-V also in C-PCM and a vacuum, 17 runs (5 to 24 atoms): 28 to 1,014 s each on 4 vCPUs (AMD EPYC, Intel Xeon)."]}